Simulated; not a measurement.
{"formula": "Zr2Cu", "space_group": "I4/mmm", "property": "electron–phonon coupling and superconductivity", "method": {"name": "Harmonic phonons and their coupling to the electrons by linear response in r²SCAN, without spin–orbit coupling, and then the isotropic Eliashberg equations, with an assumed μ* of 0.13, the conventional value (arXiv:cond-mat/9604124), which we take at the phonons' root mean square energy", "program": "dft", "known_error": "In our tests on 39 superconductors it gave 0.3 to 5.5 times the measured transition temperature, and typically 1.3 times, on 20 its λ was typically 1.5 times the value inferred from experiment, and a few metals that hardly superconduct, or don't, got transitions of up to 12 K."}, "notes": ["The mesh of phonons stands for a supercell 13 Å wide. The electrons' smearing of 0.4 eV, with which the phonons were calculated, can hide a weak charge-density wave. For the sums over the Fermi surface, the phonons and their coupling were interpolated onto a much denser mesh.", "Our own script gets the gap at 0 K, which is Δ and not 2Δ, from the isotropic transition by Mitrović's fit, the coherence length from that gap, and the penetration depth from λ and the plasma energy, as means over directions for a crystal without defects."], "caution": "Some of these results are doubtful; see the notes after them.", "structure": {"cell": {"a": 3.218, "c": 11.191}, "sites": [["Zr", "4e", 0, 0, 0.3463], ["Cu", "2a", 0, 0, 0]], "relaxed_in": "r²SCAN", "starting_structure": "a measured one from the Crystallography Open Database"}, "values": {"electron_phonon_coupling_lambda": 0.49, "lambda_by_the_element_that_moves": {"Zr": 0.24, "Cu": 0.25}, "three_lowest_branches_share_of_lambda_percent": 65, "most_strongly_coupled_share_of_the_zone_that_gives_half_of_lambda_percent": 33, "superconducting_temperature_K": 0.59, "superconducting_temperature_at_other_mu_star_K": {"0.10": 1.0, "0.16": 0.29}, "superconducting_temperature_anisotropic_K": 0.93, "superconducting_temperature_by_mcmillans_formula_K": 0.72, "superconducting_temperature_by_allen_and_dynes_formula_K": 0.74, "superconducting_gap_meV": 0.089, "london_penetration_depth_nm": 63, "coherence_length_nm": 730, "sommerfeld_coefficient_with_phonon_enhancement_mJ_per_K2_per_mol_of_formula_units": 5.4, "states_of_both_spins_at_fermi_level_per_eV_per_atom": 0.51, "plasma_energy_eV": 3.8, "root_mean_square_fermi_speed_1e6_m_per_s": 0.46, "coupling_weighted_logarithmic_mean_phonon_energy_meV": 9.7, "coupling_weighted_root_mean_square_phonon_energy_meV": 14, "lambda_times_mean_square_phonon_energy_meV2": 93, "phonon_energy_below_which_half_of_lambda_lies_meV": 9.0, "highest_phonon_energy_meV": 28}, "measured": ["Measured: superconducting temperature 1 K."], "ground_state": {"method": "r²SCAN", "program": "dft", "energy_above_hull_meV_per_atom": 0, "magnetic_order": "none"}, "notes_on_the_results": {"notes": ["The anisotropic transition temperature is from equations that let the gap vary over the Fermi surface, and follow the density of states away from the Fermi level. At a quarter of that temperature, the middle 90% of the states at the Fermi level have gaps of 0.063 to 0.183 meV, a spread of 106% of their mean. With a transition under 1 K, that spread is unsure, and isn't among the values.", "With an eighth of the points on the mesh for the Fermi surface, λ comes out 3% lower, and the transition within 0.1 K. The full mesh's density of states is within 3% of the converged one. The phonons' own mesh wasn't refined. At q = (0.5, 0, 0.5) in the reciprocal axes of the cell that is given, where a distortion would double the primitive cell, the phonons are merely interpolated, so an instability there could be missed.", "The remaining notes are on the crystal's structure and ground state.", "Learned potentials relaxed some other structures of this formula and put them higher, and DFT didn't calculate them, so one may still be lower."]}, "run_times": {"this_property": ["r²SCAN single point (3 atoms, 147 k-points): 6 s on 4 vCPUs (AMD EPYC).", "r²SCAN relaxation (3 atoms, 800 k-points, 4 steps): 11 s on 4 vCPUs (AMD EPYC).", "r²SCAN relaxation (3 atoms, 3,888 k-points, 4 steps): 11 s on 16 vCPUs (AMD EPYC).", "r²SCAN DFPT electron–phonon coupling with its ground state, Boltzmann resistivity and Eliashberg equations (3 atoms, 864 k-points, 32-point q-mesh, 16,384-point fine k- and q-mesh): 74 min on 16 vCPUs (AMD EPYC).", "Together these used 20 vCPU-hours."]}}